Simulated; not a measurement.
{"property": "migration barrier of a dopant or an impurity", "host": "AlAs", "host_structure": "zinc-blende", "guest": "Pd", "defect": "interstitial Pd", "charge": 0, "unpaired_electrons": 0, "choice_of_charge": "A rough first look in r²SCAN tried the charges +2, +1 and 0. This one was taken as the lowest of those over part of the gap. It needn't be the stable one at a given Fermi level.", "definition": "The highest point of the lowest path that was found on which the guest can travel without end in at least one direction, counted from the defect's lowest form (a form is a relaxed local minimum), at a fixed charge and spin. As for diffusion in equilibrium, the path needn't pass through that form, though a guest that starts there has to get out of it first. The guest may take a host atom's site while that atom stays beside it (within 3.3 Å for the lowest form, unless the path has a lower one, and about 4.7 Å on the way, or 0.3 Å more in the larger cell). It leaves out the energy to form the defect, and any trapping at others.", "method": "Plane-wave PAW DFT in our DFT code, on the host's r²SCAN lattice, with the supercell fixed and all atoms free. Forms were relaxed from many starts and joined by climbing-image elastic bands, in r²SCAN at 420 eV, in 64 sites with 2×2×2 k-points. The search then went on from its low forms and hops in 216 sites with one mean-value k-point. In all it took 66 relaxations and 48 bands in r²SCAN. r²SCAN's barrier is from single points on the deciding structures, at 520 eV with 2×2×2 k-points. HSE06's adds to each of those the change from r²SCAN to HSE06 in the 64-site cell, where both relaxed the forms and the bands. HSE06 had no search of its own. The barrier has no spin polarisation. Single points at 420 eV, with the searches' k-points, then tested the lowest form and the highest saddle against r²SCAN's triplet and, if that lay under 2.5 eV above, against a start with opposite spins. Warnings about magnetism can come from those. There is no zero-point, thermal, spin–orbit or added dispersion term.", "known_errors": "Against measured barriers of interstitials, r²SCAN missed 13 in covalent semiconductors, mostly silicon, by 0.11 eV on average (at worst 0.75 too low); 5 of H, Li and He in TiO₂, SnO₂ and In₂O₃ by 0.42 eV on average (at worst 1.15 too low); and 10 loosely measured ones, most in nitrides, by 0.43 eV on average (at worst 1.15 too low). HSE06 did about as well. None was of a halogen or in HfO₂, ZrO₂ or Al₂O₃, and a measured barrier can include trapping or be along a harder direction. The search can miss a lower form or path. A second one, with other random starts and twice the effort, moved 3 of 97 barriers by over 0.1 eV. VASP, on the same structures, came within 0.02 eV of 18 r²SCAN barriers of closed-shell defects in hosts with a gap, on average, and 0.11 at worst.", "doubts": ["Some of these results are doubtful; see the notes after them."], "migration_barrier_eV": {"r2SCAN": 0.08, "HSE06": 0.08}, "r2SCAN_barrier_is_for_travel": "in all three dimensions", "directions": {"about": "These are r²SCAN's as relaxed, and those by extent count from form A. Directions and planes are in the conventional cell, and stand for their equivalents, which together may span more dimensions than one path does. All but the lowest had a lighter search, and so are upper bounds.", "r2SCAN_barriers_by_extent_of_travel_eV": {"in all three dimensions": 0.08}}, "path": {"about": "Structures and energies here are r²SCAN's as relaxed, before the final single points, and energies count from form A. A letter stands for all of a form's copies by symmetry, and a hop may be taken either way. Up to five of the lowest forms are listed, with those on the path. Other atoms than those named may lie well off their sites.", "forms": {"A": {"r2SCAN_energy_eV": 0.0, "is": "Pd between the sites. Nearest to the guest are 3 As at 2.53 Å, 3 Al at 2.61 Å, 1 As at 2.87 Å and 3 Al at 3.10 to 3.11 Å."}, "B": {"r2SCAN_energy_eV": 0.06, "is": "Pd between the sites. Nearest to the guest are 3 Al at 2.44 Å and 3 As at 2.59 Å."}, "C": {"r2SCAN_energy_eV": 0.08, "is": "Pd between the sites. Nearest to the guest are 4 Al at 2.51 to 2.55 Å and 6 As at 2.85 to 2.92 Å."}}, "hops": [{"hop": 1, "between": ["A", "A"], "largest_moves": "Pd by 3.4 Å", "r2SCAN_energies_along_it_eV": [0.0, 0.06, 0.06, 0.08, 0.06, 0.05, 0.0], "is_the_highest": true}, {"hop": 2, "between": ["A", "A"], "largest_moves": "Pd by 0.7 Å", "r2SCAN_energies_along_it_eV": [0.0, 0.0, 0.01, 0.01, 0.01]}], "a_sequence_of_hops_that_repeats": [1, 2], "at_the_highest_saddle": "Nearest to the guest are 4 Al at 2.49 to 2.61 Å and 6 As at 2.80 to 2.98 Å."}, "r2SCAN_as_relaxed_by_sites_in_the_supercell_eV": {"64": 0.08, "216": 0.08, "64, for the larger cell's form and saddle": 0.08}, "structures": {"about": "The cells are the host's r²SCAN ones. The atoms are those within 4.5 Å of the guest, in Å from it, as r²SCAN relaxed them. The saddle needn't lie beside the lowest form.", "space_group": "F-43m (216)", "conventional_cell_ang": [[5.678, 0.0, 0.0], [0.0, 5.678, 0.0], [0.0, 0.0, 5.678]], "supercell_ang": [[0.0, 0.0, 17.034], [17.034, 0.0, 0.0], [0.0, 17.034, 0.0]], "lowest_form": ["Pd 0.00 0.00 0.00", "As 1.79 -1.26 -1.26", "As -1.26 1.80 -1.26", "As -1.26 -1.26 1.80", "Al 0.24 0.24 -2.58", "Al 0.24 -2.58 0.24", "Al -2.59 0.24 0.24", "As 1.65 1.66 1.66", "Al 3.09 0.22 0.22", "Al 0.22 0.22 3.10", "Al 0.22 3.10 0.22", "As -1.18 -4.01 -1.18", "As -1.18 -1.18 -4.01", "As -4.02 -1.18 -1.18"], "highest_saddle": ["Pd 0.00 0.00 0.00", "Al -1.38 -1.56 -1.38", "Al -1.37 1.38 1.56", "Al 1.56 1.38 -1.38", "Al 1.51 -1.51 1.51", "As -2.80 -0.09 0.09", "As 0.10 -0.09 -2.80", "As 0.10 2.80 0.09", "As 0.08 -2.97 0.08", "As 0.08 -0.08 2.97", "As 2.97 -0.08 0.08"]}, "notes_on_the_results": {"doubts": ["The lowest form's or the saddle's largest moves, in the smaller cell and then in HSE06, add up to over 0.8 Å, so HSE06's value is less sure."]}, "warnings_in_any_run_including_those_set_aside": {"cutoff_below_recommended": "The cutoff of 420 eV is below the recommended 500 eV.", "lost_moment": "An atom or the cell lost its initial magnetic moment.", "changed_orbitals": "An atom's p, d or f electrons moved to other orbitals or atoms between two SCF runs.", "barrier_in_doubt": "The path is highest at an end point, so it has no barrier, to the accuracy of force_tolerance.", "neb_end_point": "The last end point is at least 0.031 eV higher than another geometry on the same side of the energy maximum, so the barrier from this end point is underestimated."}, "run_times": ["a first look at one charge, with several r²SCAN relaxations side by side, in our DFT code (65 atoms): 998 s on 16 vCPUs (AMD EPYC).", "a stretch of the search, which is many r²SCAN relaxations and elastic bands, in our DFT code, 4 runs (65 to 217 atoms): 2,243 to 6,748 s each on 16 vCPUs (AMD EPYC).", "r²SCAN single point, in our DFT code, 2 runs (65 atoms): 56 to 132 s each on 16 vCPUs (AMD EPYC).", "r²SCAN single point, at the higher cutoff and on the finer mesh, in our DFT code, 5 runs (217 atoms): 316 to 503 s each on 16 vCPUs (AMD EPYC).", "relaxations in r²SCAN and then in HSE06, in our DFT code, 3 runs (65 atoms): 221 to 276 s each on 16 vCPUs (AMD EPYC).", "elastic bands in r²SCAN and then in HSE06, with their ends' relaxations, in our DFT code, 2 runs (65 atoms): 953 to 1,773 s each on 16 vCPUs (AMD EPYC).", "HSE06 single point, in our DFT code (65 atoms): 156 s on 16 vCPUs (AMD EPYC).", "r²SCAN single points that test a closed shell against spin-polarised states, in our DFT code (217 atoms): 1,091 s on 16 vCPUs (AMD EPYC).", "r²SCAN and HSE06 single points that test a closed shell against spin-polarised states, in our DFT code, 2 runs (65 atoms): 1,045 to 1,273 s each on 16 vCPUs (AMD EPYC)."]}